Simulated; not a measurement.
{"formula": "CrMnP", "space_group": "P-62m", "property": "magnetic ground state among collinear orders", "method": {"name": "r²SCAN", "program": "dft", "known_error": "On metals of V to Ni other than oxides and halides in our tests, it told rightly whether a magnet has a net moment or is an antiferromagnet in 82 of 96, made strong magnets' net moments 14% too large on average, and gave moments to 13 of 22 that have no magnetic order. Its competing phases and elements may have used any of our builds. Put on one zero, their energies agreed within 0.13 meV per atom in nine of ten, but about one magnetic run in fifty ended in another state."}, "notes": ["The moments are spins alone, and a site's is that within a sphere whose radius is about 0.4 of its atom's shortest bond.", "A label such as P1 counts that element's sites, in the structure's order.", "The polarisation is averaged over about 0.1 eV.", "Moments that are too large can reverse the polarisation's sign, as they do in iron.", "r²SCAN puts the magnetic metals Cr, Fe and Co too low in energy beside many of their compounds, so one that has been made can seem unstable, most of all where that element is among its competing phases.", "In our tests r²SCAN made most magnetic metals' net moments too large, a few by over half. A weak moment can be several times too large, and even a large one may not be real.", "r²SCAN's large moments on Cr or Mn made several metals' volumes over 5% too large in our tests."], "caution": "Some of these results are doubtful; see the notes after them.", "values": {"magnetic_order": "ferrimagnetic", "kind_of_order_is_decided_in_this_method": true, "net_moment_μB_per_formula_unit": 0.09, "magnetisation_T": 0.025, "site_moments_μB": {"Cr": 3.14, "Mn": -3.18, "P1": -0.05}, "spin_polarisation_at_fermi_level_percent": 65, "list_of_orders": [{"order": "the ground state's order (spins opposed in none of the Mn–Mn pairs at 2.79 Å and all of the Cr–Mn pairs at 2.83 Å)", "energy_meV_per_magnetic_atom": -196}, {"order": "spins opposed in 2/3 of the Mn–Mn pairs at 2.79 Å and 5/9 of the Cr–Mn pairs at 2.83 Å", "energy_meV_per_magnetic_atom": -108}, {"order": "spins opposed in 2/3 of the Mn–Mn pairs at 2.79 Å and 4/9 of the Cr–Mn pairs at 2.83 Å", "energy_meV_per_magnetic_atom": -83}, {"order": "parallel spins", "energy_meV_per_magnetic_atom": 0}]}, "structure": {"cell": {"a": 6.247, "c": 3.631}, "sites": [["Cr", "3f", 0.3936, 0, 0], ["Mn", "3g", 0.7419, 0, 0.5], ["P", "1a", 0, 0, 0], ["P", "2d", "1/3", "2/3", 0.5]], "relaxed_in": "r²SCAN", "starting_structure": "a calculated one from the Open Quantum Materials Database"}, "ground_state": {"method": "r²SCAN", "program": "dft", "energy_above_hull_meV_per_atom": 21}, "notes_on_the_results": {"notes": ["By their coarse meshes of k-points, the list's energies can be several meV off.", "The crystal lies 21 meV per atom above another structure of this formula, one built by analogy with a form of CrFeP, in space group Pnma.", "Spins are parallel out to 2.79 Å, and opposed in all of the Cr–Mn pairs at 2.83 Å and in none of the Cr–Cr pairs at 3.33 Å.", "This is the lowest state found from 28 collinear starts. The list's distances and energies, per Cr or Mn atom, are from rougher runs with fewer k-points, on one structure close to the final one. With the two compared states relaxed and with the full k-points, this state lies 53 meV per Cr or Mn atom below the state whose large Cr spins are parallel. The list leaves out further states, from −65 up."]}}